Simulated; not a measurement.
{"step": "N2O* → N2* + O*", "covered_by": "Cl*, 6 in the cell, or 6.0 a nm²", "face": "Rh(111)", "about": "Part of a network of reactions for the thermal atomic layer deposition of Rh on itself. The slab was cut from the crystal at rev-vdW-DF2's lattice (a = 3.811 Å), and is 6.6 Å thick, with its lowest 50% of atoms held. In rev-vdW-DF2's tests of this slab with Cl, CO and an adatom, a finer k-mesh than the energies' moved an energy of adsorption by up to 0.01 eV (0.6%), a wider cell (where the site was the same) by 0.04 eV (2.1%), and more held layers by 0.06 eV (3.0%), where the percentages are of those energies' mean size. The clean slab has no moment in rev-vdW-DF2, but r²SCAN+rVV10 has a magnetic state that is 3 meV an atom lower, which isn't used.", "method": "Plane-wave PAW DFT in our DFT code. rev-vdW-DF2 made the structures and vibrations, from starts that learned potentials proposed, and r²SCAN+rVV10, optB88-vdW and RPBE are single points on those structures. optB88-vdW is close kin to rev-vdW-DF2, so their agreement shows little. RPBE has no dispersion, so it binds large fragments too weakly, to the slab and to each other. A star marks what is adsorbed. Energies are electronic, with no zero-point energy unless they say so. PET-MAD ran with D3 dispersion. The slab is Rh64, with its lowest 32 atoms held, in a cell of 1.01 nm² by 22.5 Å, with a dipole correction. Its k-mesh is 2×2 shifted for structures and 3×3 shifted for energies, which are extrapolated from a Gaussian smearing of 0.2 eV. Each energy had a search for lower electronic states. rev-vdW-DF2's also tested for a magnet, and the other methods have spin only where it found one. In a bond or a structure the slab's atoms are marked (s) and the layer's (l), and z is from the slab's highest atom under the layer alone. Atoms count as bonded within 1.22 times the sum of their covalent radii plus 0.1 Å, and hollows of different stacking aren't told apart. Wavenumbers are with the slab held still, so by the reduced mass the stretch of a bond to one of its atoms is too low, by up to about half where that atom is much the lighter. The layer is held still too, so the stretch of a heavy atom's bond to one of its light atoms can be several times too low. The layer's copies are spectators, and whatever the equation names is added to them. Every structure has that same count, which stay whole on the slab but are arranged anew, and its energy is taken against the layer alone, as its own search arranged it, which needn't be the lowest way. What is added can squeeze the spectators into the rest of a small cell, which can cost more than on a wide face at this coverage. Only a metal atom that is added, bare or in a complex, may bond to spectators, and not if one of its ligands is their like. Any other bond to one counts as another species, and so as another step. Whether such a layer would form, or last at a process's temperature, isn't tested here. Each reactant and product is at its lowest found, in a cell of its own with the whole layer. But N2O* was sought by landing the free molecule, so a lower form may lie behind a barrier. A path may pass through such a form, and the values still count from the given one.", "the_layer_alone_in_rev-vdW-DF2": {"copies_by_their_bonds": {"Cl to 3 Rh": 4, "Cl to 2 Rh": 2}}, "search": "The learned potential PET-MAD began 18 scans and 40 guesses with the bonds half made, tried tops in 112 further arrangements of the spectators, and refined the lowest. DFT tried 3 of its lowest paths, and a lower one may exist. Moves between sites, of the spectators too, are taken to be faster than the step.", "known_errors": ["Against 15 barriers of small molecules on Ru, Rh, Ir and NiAl, derived from measurements (three are those of functionals that match molecular beams, one of them RPBE), the mean absolute error was 0.41 eV (46% of the mean size) in rev-vdW-DF2, 0.50 (55%) in r²SCAN+rVV10, 0.35 (39%) in optB88-vdW and 0.16 (18%) in RPBE. On average rev-vdW-DF2 put the 7 from the gas 0.56 eV (77%) too low, the 5 splittings on the surface 0.29 eV (31%) too low and the 3 recombinations 0.28 eV (22%) too high. In rev-vdW-DF2, 29 differences between them of over 0.2 eV (0.87 on average) were 58% off, and 86% had the right sign. So rev-vdW-DF2 missed our pass mark (0.2 eV and 25%, with differences under 50% off and 85% right in sign). RPBE met it. Trends between faces are barely tested. No measured case had a halogen, a precursor or a large ligand, or was on Mo or a silicide.", "That check is of clean faces. Among spectators only two values were checked, water's binding among O on Ru and CO's barrier to burning among O on Rh (with 0.44 of a layer, against the measured 0.5), and the mean absolute error was 0.18 eV (20% of the mean size) in rev-vdW-DF2, 0.33 (37%) in r²SCAN+rVV10, 0.18 (21%) in optB88-vdW and 0.27 (30%) in RPBE. These are too few for a pass.", "A lower arrangement may exist. A fragment that is no step's reactant has seldom had such a start.", "Of 161 random states and tops on covered faces, a search twice as long from another seed found one lower by over 0.1 eV for 29 (18%), by 1.12 eV at most, and only a higher one for 25. It found one for 1 of the 2 that had none.", "In 14 random cases with no spin in the narrower cells, VASP's r²SCAN+rVV10 gave the saddles' heights over their two ends within 0.008 eV of this program's on average (1.0% of their mean size), and 0.04 eV at worst."], "outcome": "The top is a saddle that was converged on DFT's forces, with a negative curvature along its mode. DFT relaxations from its two sides gave the structures before and after it. Those could stop at 0.05 eV/Å, so either may be a shelf and no true minimum.", "top_above_the_reactants_eV": {"covered": {"rev-vdW-DF2": 0.5, "r²SCAN+rVV10": 0.56, "optB88-vdW": 0.44, "RPBE": 0.92, "range": "0.48 eV, 79% of their mean size (0.12 eV without RPBE)"}, "clean": {"rev-vdW-DF2": 0.21, "r²SCAN+rVV10": 0.24, "optB88-vdW": 0.1, "RPBE": 0.17}}, "top_above_the_free_molecule_eV": {"covered": {"rev-vdW-DF2": -0.03, "r²SCAN+rVV10": -0.1, "optB88-vdW": -0.14, "RPBE": 0.97, "range": "1.11 eV, 358% of their mean size (0.11 eV without RPBE)", "signs": "differ, but only by RPBE's"}, "clean": {"rev-vdW-DF2": -0.39, "r²SCAN+rVV10": -0.55, "optB88-vdW": -0.47, "RPBE": 0.39}}, "top_above_the_products_eV": {"covered": {"rev-vdW-DF2": 2.51, "r²SCAN+rVV10": 2.75, "optB88-vdW": 2.57, "RPBE": 2.64, "range": "0.24 eV, 9% of their mean size (0.24 eV without RPBE)"}, "clean": {"rev-vdW-DF2": 2.73, "r²SCAN+rVV10": 2.94, "optB88-vdW": 2.75, "RPBE": 2.74}}, "reaction_energy_eV": {"covered": {"rev-vdW-DF2": -2.02, "r²SCAN+rVV10": -2.19, "optB88-vdW": -2.13, "RPBE": -1.72, "range": "0.47 eV, 23% of their mean size (0.17 eV without RPBE)", "signs": "agree"}, "clean": {"rev-vdW-DF2": -2.52, "r²SCAN+rVV10": -2.7, "optB88-vdW": -2.65, "RPBE": -2.58}}, "rise_of_the_top_from_the_clean_face_eV": {"rev-vdW-DF2": 0.37, "r²SCAN+rVV10": 0.45, "optB88-vdW": 0.34, "RPBE": 0.58, "range": "0.24 eV, 55% of their mean size (0.11 eV without RPBE)", "signs": "agree"}, "entrance": "PET-MAD pressed the molecule through the layer onto the slab and lifted it off in several ways, and DFT relaxed only the highest point of the lowest one or two, with the height of its centre held and springs that keep its bonds from stretching far, which can raise it. A point whose layer then moved by over 0.8 Å is passed over, so the easiest way in may be lower. It lay 3.6 Å from the slab, and at -0.16 eV against the free molecule in rev-vdW-DF2. So no clear barrier over the gas was seen, but the potential may hide one further in. The layer moved by up to 0.4 Å in that relaxation, so a point further in may lie higher.", "rates": {"about": "By transition-state theory, at kT/h over the highest in free energy of the top and the two sides, with no tunnelling, diffusion or count of equivalent paths. Where two fragments meet, a constant is per site, and is to be multiplied by both coverages. The adsorbate's atoms vibrate harmonically on a rigid slab, with imaginary modes and those under 50 cm⁻¹ raised to that, which understates the entropy of what is loosely bound. They leave out the layer's own vibrations and the entropy of its arrangements.", "°C": [200, 300, 400], "forward": {"rev-vdW-DF2_zero_point_change_to_the_top_eV": -0.08, "rev-vdW-DF2_prefactor_over_the_top_at_300_°C_per_s": "8.6e+11", "log10_rate_constant_per_s": {"rev-vdW-DF2": [7.5, 8.3, 8.8], "r²SCAN+rVV10": [6.8, 7.7, 8.4], "optB88-vdW": [8.1, 8.7, 9.2], "RPBE": [2.9, 4.5, 5.6], "range": [5.2, 4.2, 3.6], "range_without_RPBE": [1.3, 1.0, 0.8]}}, "backward": {"rev-vdW-DF2_zero_point_change_to_the_top_eV": -0.04, "rev-vdW-DF2_prefactor_over_the_top_at_300_°C_per_s": "4.0e+12", "log10_rate_constant_per_s": {"rev-vdW-DF2": [-13.7, -9.1, -5.9], "r²SCAN+rVV10": [-16.2, -11.2, -7.6], "optB88-vdW": [-14.3, -9.6, -6.3], "RPBE": [-15.1, -10.3, -6.8], "range": [2.5, 2.1, 1.7], "range_without_RPBE": [2.5, 2.1, 1.7]}}, "from_the_gas": {"about": "Of an ideal gas that is trapped at every collision, and then either leaves or takes this step, on 15 sites a nm². It assumes a free way to where the path begins, which may be a ready hole in the layer, so the real chance may be orders of magnitude lower.", "collisions_per_site_and_s_at_10_Pa": [12000.0, 11000.0, 10000.0], "log10_chance_per_collision_if_the_way_in_is_free": {"rev-vdW-DF2": [-2.8, -2.9, -2.8], "r²SCAN+rVV10": [-2.1, -2.2, -2.3], "optB88-vdW": [-1.7, -1.9, -2.0], "RPBE": [-13.4, -11.6, -10.3], "range": [11.7, 9.7, 8.3], "range_without_RPBE": [1.1, 1.0, 0.8]}}}, "in_rev-vdW-DF2": {"apart": {"N2O*": "N to 1 Rh", "N2*": "N to 1 Rh", "O*": "O to 3 Rh"}, "along_the_path": {"before": {"eV_against_the_top_on_the_structures_mesh": -0.11, "parting_N2–O3_Å": 1.33, "bonded": "N to 1 Rh; O to 1 Rh"}, "top": {"eV_against_the_top_on_the_structures_mesh": 0.0, "parting_N2–O3_Å": 1.57, "bonded": "N to 1 Rh; O to 1 Rh"}, "after": {"eV_against_the_top_on_the_structures_mesh": -1.96, "parting_N2–O3_Å": 3.45, "bonded": "N to 1 Rh; O to 3 Rh"}}, "at_the_top": {"bonds_to_the_slab_Å": {"N1–Rh(s)": [1.97], "O3–Rh(s)": [1.92]}, "own_bonds_Å": {"N1–N2": 1.17, "N2–O3": 1.57}, "bader_charge_e": -0.67, "bader_charges_e": {"N1": -0.25, "N2": 0.11, "O3": -0.53}, "work_function_eV": {"the_layer_alone": 5.45, "with_it": 5.89}, "wavenumbers_cm-1": "500i 100 131 176 335 363 472 584 1698", "to_the_nearest_spectators_Å": ["N1–Cl(l) 3.14", "O3–Cl(l) 3.14", "N1–Cl(l) 3.52"], "structure_Å": "N1 0.00 0.00 1.99; N2 -0.95 -0.06 2.67; O3 -2.34 -0.15 1.94; Rh(s) 0.35 -0.03 0.05; Rh(s) -2.30 -0.11 0.02; Cl(l) 2.83 -1.35 1.95; Cl(l) -5.05 1.43 1.82; Cl(l) -0.15 -3.52 1.95"}}, "run_times": ["a search for a fragment's layers with the learned potential PET-MAD (80 atoms): 1,320 s on 16 vCPUs (AMD EPYC).", "anneals by molecular dynamics, and relaxations with a learned potential, and not DFT (70 atoms): 82 s on one shared H100.", "relaxations with a learned potential, and not DFT (70 atoms): 1 s on one shared H100.", "rev-vdW-DF2 relaxation of a slab in our DFT code, 4 runs (70 atoms): 43 to 54 s each on 16 vCPUs (AMD EPYC).", "rev-vdW-DF2 single point on a slab in our DFT code, with a search for lower electronic states, 3 runs (70 to 73 atoms): 22 to 358 s each on 16 vCPUs (AMD EPYC).", "a search for a fragment's poses with the learned potential PET-MAD (67 atoms): 658 s on 16 vCPUs (AMD EPYC).", "a search for a step's saddles with the learned potential PET-MAD, 2 runs (67 to 73 atoms): 852 to 1,741 s each on 16 vCPUs (AMD EPYC).", "a search for a fragment's poses among spectators with the learned potential PET-MAD (73 atoms): 663 s on 16 vCPUs (Intel Xeon).", "rev-vdW-DF2 search for a saddle and its ends in our DFT code, with the learned potential PET-MAD choosing the steps (73 atoms): 848 s on 16 vCPUs (AMD EPYC).", "r²SCAN+rVV10 single point on a slab in our DFT code, with a search for lower electronic states, 2 runs (70 to 73 atoms): 106 to 429 s each on 16 vCPUs (AMD EPYC, Intel Xeon).", "optB88-vdW single point on a slab in our DFT code, with a search for lower electronic states, 2 runs (70 to 73 atoms): 40 to 42 s each on 16 vCPUs (AMD EPYC, Intel Xeon).", "RPBE single point on a slab in our DFT code, with a search for lower electronic states, 2 runs (70 to 73 atoms): 27 to 36 s each on 16 vCPUs (AMD EPYC).", "rev-vdW-DF2 force constants of an adsorbate by finite differences in our DFT code (73 atoms): 311 s on 16 vCPUs (AMD EPYC)."]}